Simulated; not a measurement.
{"formula": "RbAuSe2S", "space_group": "C2/c", "property": "spin–orbit splittings at the band edges", "method": {"name": "r²SCAN with spin–orbit coupling", "program": "dft", "known_error": "In our tests on 11 semiconductors with no atom heavier than tellurium, r²SCAN's split-off energies were typically 5% under the measured ones (in Carrier and Wei, arXiv:cond-mat/0403409), while its gaps are usually too narrow, and its spin splittings have had only one test against measurement (Sakano et al., arXiv:1205.3005)."}, "notes": ["The bands, and so the gap, were made self-consistent with spin–orbit coupling, with no atom moved.", "The crystal has an inversion, which with time reversal keeps every level twofold, so no band's spins are split.", "Coordinates of k are in the reciprocal axes of the conventional cell.", "The remaining notes are on the crystal's structure and ground state.", "The gap in r²SCAN+rVV10 is typically 20 to 30% too narrow, by our tests."], "values": {"r²SCAN_gap_without_the_coupling_eV": 1.58, "r²SCAN_gap_with_the_coupling_eV": 1.56, "valence_top_at": "near k = (0.4, 0.99, −0.37)", "conduction_bottom_at": "zone-boundary point k = (0, 1, 0)", "valence_spin_splitting_meV": 0, "valence_spin_splitting_coefficient_α_eV_Å": 0, "conduction_spin_splitting_meV": 0, "conduction_spin_splitting_coefficient_α_eV_Å": 0}, "structure": {"cell": {"a": 6.408, "b": 12.514, "c": 7.55, "beta": 107.02}, "sites": [["Rb", "4e", 0, 0.1627, 0.25], ["Au", "4e", 0, 0.4345, 0.25], ["Se", "8f", 0.246, 0.4194, 0.0621], ["S", "4e", 0, 0.8104, 0.25]], "relaxed_in": "r²SCAN+rVV10", "starting_structure": "a calculated one, made by putting other elements into a structure from the Materials Project or the Crystallography Open Database and relaxing it with the learned potential PET-OMat"}, "ground_state": {"method": "r²SCAN+rVV10", "program": "dft", "energy_above_hull_meV_per_atom": 62, "magnetic_order": "none"}, "notes_on_the_results": {"notes": ["Without the coupling, neither edge is a threefold level that lies clear of the other bands, so no split-off energy is given."]}, "run_times": {"this_property": ["r²SCAN single point, 2 runs (10 atoms): 6 s (40 k-points) and 12 s (180 k-points) on 4 vCPUs (AMD EPYC).", "r²SCAN single point with band energies (10 atoms, 40 k-points, bands at 93 k-points): 5 s on 16 vCPUs (AMD EPYC).", "r²SCAN single point with band energies, 2 runs (10 atoms, 40 k-points): 6 s (bands at 15 k-points) and 8 s (bands at 51 k-points) on 4 vCPUs (AMD EPYC).", "r²SCAN+SOC single point with band energies (10 atoms, 40 k-points, with a search for the band edges over many further k-points): 8 s on 16 vCPUs (AMD EPYC).", "Together these used 5.6 vCPU-minutes."]}}